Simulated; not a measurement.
{"formula": "RbCaRu2O8", "space_group": "P-3m1", "property": "relaxed structure and formation energy", "method": {"name": "r²SCAN", "program": "dft", "known_error": "On oxides and halides in our tests, it missed measured formation enthalpies by 0.07 eV per atom and volumes by 1% on average. Its competing phases and elements may have used any of our builds. Put on one zero, their energies agreed within 0.13 meV per atom in nine of ten, but about one magnetic run in fifty ended in another state."}, "notes": ["A learned potential took the relaxation's first steps, and DFT finished it. No distortion of lower symmetry was looked for, except any that an order of spins or orbitals brings, so the crystal may be unstable against one.", "The hull is built from a list of measured and predicted phases of these elements, in the same method. Most of those were relaxed by a learned potential and then loosely by DFT, which in a few left the potential's cell as it was.", "In our tests the cohesive energies of 22 transition metals missed by 0.4 eV per atom on average, and a compound carries its elements' errors in proportion.", "The states at the Fermi level are averaged over about 0.1 eV.", "A label such as O1 counts that element's sites, in the structure's order.", "The formation energy is relative to bcc Rb, fcc Ca, hcp Ru and O₂ molecules.", "Our list of phases has no other structure of this formula, so none was compared.", "Without a U, r²SCAN can turn an insulating oxide or halide with moments into a metal.", "The calculation leaves out spin–orbit coupling, which is strong on Ru, and can change or remove the moments, and with them the order and any gap.", "r²SCAN can give a metal moments that are too large, or that the real one lacks, and can choose the wrong order."], "caution": "Some of these results are doubtful; see the notes after them.", "structure": {"cell": {"a": 5.903, "c": 7.844}, "sites": [["Rb", "1a", 0, 0, 0], ["Ca", "1b", 0, 0, 0.5], ["Ru", "2d", "1/3", "2/3", 0.2354], ["O", "2d", "1/3", "2/3", 0.0157], ["O", "6i", 0.1721, 0.8279, 0.3097]], "relaxed_in": "r²SCAN", "before_relaxation": {"source": "a calculated one from the Alexandria database", "space_group": "P-3m1", "cell": {"a": 6.003, "c": 8.069}, "sites": [["Rb", "1a", 0, 0, 0], ["Ca", "1b", 0, 0, 0.5], ["Ru", "2d", "1/3", "2/3", 0.2426], ["O", "2d", "1/3", "2/3", 0.0254], ["O", "6i", 0.1718, 0.8282, 0.3143]]}}, "values": {"formation_energy_eV_per_atom": -1.457, "energy_above_hull_meV_per_atom": 66, "cohesive_energy_eV_per_atom": 4.64, "band_gap_eV": 0.0, "states_at_fermi_level_per_eV_per_atom": 0.71, "unenhanced_sommerfeld_coefficient_mJ_per_K2_per_mol_of_atoms": 1.67, "density_g_per_cm3": 3.2, "volume_Å3_per_atom": 19.73, "magnetic_order": "ferromagnetic", "kind_of_order_is_decided_in_this_method": false, "net_moment_μB_per_formula_unit": 3.0, "dimensions_of_bonding": 3, "is_polar": false, "nearest_neighbours_Å": {"Ru–O": 1.72, "Ca–O": 2.31, "Rb–O": 3.0}, "neighbours": {"Rb": "12 O (6 at 3.00 and 6 at 3.41 Å)", "Ca": "6 O at 2.31 Å [CaO₆ octahedron, angles 83 to 97°]", "Ru": "4 O (1 at 1.72 and 3 at 1.75 Å) [RuO₄ tetrahedron]", "O1": "1 Ru at 1.72 Å and 3 Rb at 3.41 Å", "O2": "1 Ru at 1.75 Å, 1 Ca at 2.31 Å and 1 Rb at 3.00 Å"}, "shortest_distances_of_other_pairs_Å": {"Rb–Ru": 3.88, "Rb–Ca": 3.92, "Ca–Ru": 3.99}, "lowest_mixture_of_other_formulas": [{"formula": "Rb3Ru2O8", "space_group": "R-3m", "share_of_atoms": 0.361, "formation_energy_eV_per_atom": -1.386, "structure_is_from": "Alexandria"}, {"formula": "Ca2Ru2O7", "space_group": "Ima2", "share_of_atoms": 0.306, "formation_energy_eV_per_atom": -1.983, "structure_is_by_analogy": true}, {"formula": "CaRu2O6", "space_group": "Pnma", "share_of_atoms": 0.25, "formation_energy_eV_per_atom": -1.658, "structure_is_by_analogy": true}, {"formula": "O2", "space_group": "C2/m", "share_of_atoms": 0.083, "formation_energy_eV_per_atom": -0.028, "structure_is_from": "the Materials Project"}], "energy_above_that_mixture_meV_per_atom": 66}, "notes_on_the_results": {"notes": ["Through its 6 O, Ca shares corners with 6 Ru. Through its 4 O, Ru shares corners with 3 Ca. That count leaves out Rb.", "The magnetic order is undecided, since the lowest states are too close to rank with confidence.", "Its Fermi level lies about 0.1 eV below a gap of about 0.7 eV, with 1 hole between them for every 12 atoms."]}, "run_times": {"relaxation_and_ground_state": ["The learned potential PET-MAD, first guess at the structure, which DFT may not use (12 atoms): 9 s on 4 vCPUs (AMD EPYC).", "r²SCAN single point, 9 runs (12 atoms): from 9 s (100 k-points, light settings) to 25 s (192 k-points, spin-polarised, light settings) on 4 vCPUs (Intel Xeon), summing to 2.4 min.", "r²SCAN single point, 8 runs (spin-polarised): from 4 s (24 atoms, 50 k-points, light settings) to 72 s (48 atoms, 48 k-points, light settings) on 16 vCPUs, summing to 2.3 min.", "r²SCAN relaxation, 3 runs (12 atoms, spin-polarised): from 12 s (400 k-points, 2 steps) to 15 s (160 k-points, 9 steps) on 16 vCPUs, summing to 41 s.", "r²SCAN single point with band energies, 2 runs (12 atoms, 525 k-points, spin-polarised): 7 s (bands at 13 k-points) and 27 s (bands at 117 k-points) on 16 vCPUs.", "Together these used 67 vCPU-minutes."]}}